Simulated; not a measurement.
{"defect": "a vacancy of Ru", "place": "in the electrode's outer plane at interface 1", "stack": "amorphous Al₂O₃ between Ru(0001) electrodes", "series": ["The electrode's outermost Ru site at interface 1, in a stack of amorphous Al₂O₃ between Ru(0001) electrodes, by what takes it", "A vacancy of Ru, in a stack of amorphous Al₂O₃ between Ru(0001) electrodes, by its depth"], "model": "The clean cell has 215 atoms and an area of 95 Å², with sides of 9.8 and 9.8 Å. It repeats the electrode and the oxide with no vacuum, so it's a shorted capacitor with two interfaces, whose outer planes of metal are 18.9 Å apart. The electrode is 5 atomic planes of hcp Ru(0001). It has r²SCAN's lattice. The oxide has its exact formula, with no further oxygen for the electrode. So thin a glass lies partly in layers along the electrodes. The learned potential PET-MAD melted the oxide and cooled it over 19 ps to its bulk's density, with springs that kept the electrode whole and the layers from mixing. r²SCAN took the lowest of 3 such stacks, tried 14 local disturbances on it (none of the last round lowered it by over 0.06 eV), and relaxed its atoms and period. It is one model, and a real interface has many structures. A barrier comes from a straight line through the oxide's inner potentials, extended towards the metal, though in a glass they can bend. ", "method": "Plane-wave PAW DFT, with waves that fade out about a cutoff of 510 eV and end at 561, a shifted 2×2×1 k-mesh and 0.2 eV of Gaussian smearing, extrapolated to none. The meta-GGA r²SCAN relaxed all the atoms. The screened hybrid HSE06, the meta-GGA LAK and the GGA PBEsol are single points on its structures. Each functional's last run had a search for lower electronic states, and a free spin unless a note says otherwise. A hybrid gives the oxide the widest gap of these, and is the least suited to the metal. The learned potential PET-MAD relaxed 22 starts at this site. r²SCAN relaxed 2 of the resulting forms. Before r²SCAN's lowest form was chosen, another learned potential relaxed 64 distortions of the best so far, which gave no new form to try. The lattice is the clean stack's. Every formation energy includes r²SCAN's step to a 4×4×1 mesh, which is −0.03 eV. The oxide's band edges are its bulk's in the same functional, lined up by the potential at its inner atoms. A glass's lie in the tails of its bands. The cell is neutral, so any charge on the defect comes from the electrodes, whose Fermi level sets it. Every value is for this cell's 10.5 × 10¹³ defects per cm², with no correction to a lone defect. Inside the oxide that density favours smaller charges, lowers a positive defect's levels and raises a negative one's. No value has vibrations or temperature.", "known_errors": "Against 10 measured barriers for electrons, in stacks with stoichiometric interfaces, HSE06 was 1.34 eV off on average (42% of their size), mostly too low. That failed our check, as it did no better between like cases than predicting no change. Against 8 measured barriers for electrons, in stacks with oxidised interfaces, HSE06 was 0.80 eV off on average (25% of their size), mostly too low. That failed our check, as it did no better between like cases than predicting no change. A defect's shift of the barrier had the measured sign in 9 of 9 cases in HSE06, as a median over sites, though 7 of those medians were under 0.1 eV. No formation energy or size of a shift was checked. Where this model's barriers differ from a real gate's, a defect inside the oxide can take another charge there, and its energy differs by about its charge times that. In r²SCAN, doubling the cell's area (at one k-point) lowered the formation energies of charged defects inside the oxide by 0.07 to 0.21 eV in HfO₂ (four cases, averaging 3.5% of their mean size) and by 0.4 to 0.5 eV in SiO₂ (three, 23%). It moved two in amorphous Al₂O₃ by −0.1 and +0.7 eV, the second of which had rebuilt the small cell's glass, and two at an interface by up to 0.06 eV. A harder search, from other random starts, agreed within 0.02 eV in 22 of 23 sampled cases, and lowered one O vacancy in a glass by 1.4 eV (23%). Both used only PET-MAD. Further starts from another learned potential lowered 5 of 50 cases by over 0.1 eV, by a median of 0.4 eV (19%) and up to 4.8, and the method says whether this case had those. No search annealed, so a lower form can still be missed, above all in a glass.", "notes": ["In r²SCAN the bonding also changed over 5 Å from the defect (O125–Al155), which is particular to this model, and the bands' shifts include that dipole.", "With a free spin HSE06 makes a false magnet of this electrode (0.30 μB on its average atom), so its values here have no spin.", "In LAK the spins of far atoms differ from the clean stack's, which adds noise to that energy."], "conventions": "A formation energy exchanges atoms with hcp Ru. A solid element has its r²SCAN structure and no spin, and a hybrid's energy for a metal is a doubtful zero. Edges and peaks count from the Fermi level, and the near atoms' places from the defect, with z rising through the oxide from interface 1 to 2. The barrier runs from the Fermi level to the oxide's conduction edge. The bands' shift fades towards a far electrode because the two are shorted. The barrier's shift follows that of the bands back to the nearer interface, and a positive one raises the electrode's effective work function.", "the_site_in_the_clean_stack_in_r²SCAN": [{"atom": "Ru75", "bonds_angstrom": ["O 1.95", "Ru 2.56", "Ru 2.58", "Ru 2.58", "Ru 2.66", "Ru 2.71", "Ru 2.73", "Ru 2.74", "Ru 2.76", "Ru 2.77"], "bader_charge": 0.29}], "formation_energy_eV": {"HSE06": 1.5, "LAK": 1.13, "r²SCAN": 1.46, "PBEsol": 1.54}, "shift_of_that_barrier_eV": {"HSE06": -0.09, "LAK": -0.08, "r²SCAN": -0.07, "PBEsol": -0.06}, "agreement_of_the_functionals": {"formation_energy": "the same sign in all, with a spread of 0.41 eV, or 29% of its mean size", "shift_of_the_barrier": "the same sign in all, with a spread of 0.03 eV, or 40% of its mean size"}, "relaxed_structure": {"r²SCAN": {"bonds_angstrom": {"O201": {"Al211": 1.75, "Ru74": 2.13}, "Ru47": {"Ru61": 2.58, "Ru64": 2.58, "Ru58": 2.62, "Ru45": 2.63, "Ru46": 2.64, "Ru31": 2.65, "Ru59": 2.67, "Ru34": 2.68, "Ru50": 2.72, "Ru48": 2.74, "Ru51": 2.77}, "Ru58": {"Ru72": 2.6, "Ru47": 2.62, "Ru71": 2.64, "Ru45": 2.65, "Ru46": 2.65, "Ru41": 2.67, "Ru42": 2.68, "Ru57": 2.69, "Ru59": 2.7, "Ru54": 2.72, "Ru55": 2.73}, "Ru46": {"Ru45": 2.59, "Ru33": 2.62, "Ru44": 2.63, "Ru47": 2.64, "Ru63": 2.65, "Ru58": 2.65, "Ru74": 2.67, "Ru50": 2.67, "Ru57": 2.7, "Ru49": 2.71, "Ru60": 2.72}, "Ru64": {"Ru51": 2.54, "Ru50": 2.55, "Ru47": 2.58, "Ru68": 2.64, "Ru63": 2.66, "Ru61": 2.71, "Ru65": 2.73, "Ru67": 2.73, "Al150": 2.87}, "Ru63": {"Ru50": 2.58, "Ru49": 2.63, "Ru46": 2.65, "Ru64": 2.66, "Ru66": 2.68, "Ru67": 2.7, "Ru62": 2.82}}, "distances_across_the_vacancy_angstrom": {"Ru47–Ru64": {"now": 2.58, "clean": 2.59}, "Ru47–Ru61": {"now": 2.58, "clean": 2.6}, "Ru46–Ru63": {"now": 2.65, "clean": 2.6}, "Ru58–Ru72": {"now": 2.6, "clean": 2.62}, "Ru46–Ru74": {"now": 2.67, "clean": 2.62}, "Ru58–Ru71": {"now": 2.64, "clean": 2.62}}, "new_bonds_between_host_atoms_angstrom": {"Ru74–O201": 2.13, "O125–Al155": 2.15}, "largest_move_of_a_host_atom_angstrom": {"within 5 Å": 1.44, "beyond": 0.4}, "near_atoms_angstrom": {"O201": [-0.29, 1.05, 1.22], "Ru46": [-0.34, 1.39, -2.07], "Ru47": [-1.03, -1.15, -2.02], "Ru58": [1.51, -0.51, -2.0], "Ru63": [-1.83, 1.79, 0.08], "Ru74": [0.82, 2.47, 0.09], "Ru64": [-2.6, -0.74, -0.01], "Ru71": [2.74, 0.6, 0.06], "Ru72": [1.92, -2.09, 0.02], "Ru61": [-0.77, -2.74, 0.0], "Al211": [0.39, 1.02, 2.83], "O128": [2.22, 0.65, 2.63], "Ru50": [-2.94, 0.79, -2.02], "O103": [1.87, -2.37, 2.08], "Ru57": [2.28, 2.07, -2.0], "Ru59": [0.79, -3.11, -2.03], "Al137": [2.84, -1.05, 2.67], "Ru45": [0.05, -0.08, -4.17], "Ru60": [0.42, 4.0], "Ru49": [-2.21, 3.35, -2.01], "Al150": [-3.98, 0.41, 2.24], "Ru51": [-3.71, -1.84, -2.01], "Ru54": [4.16, 0.11, -2.02], "Ru67": [-4.47, 1.25, 0.0], "Ru62": [-1.12, 4.53, 0.03], "Ru55": [3.42, -2.47, -2.01], "Ru48": [-1.85, -3.77, -2.08], "Ru65": [-3.35, -3.37, 0.05], "Ru68": [4.59, -1.4, 0.06], "Ru33": [-1.81, 1.87, -4.19], "Ru44": [0.78, 2.51, -4.17], "Ru34": [-2.57, -0.73, -4.18], "Ru41": [2.66, 0.56, -4.17], "Ru31": [-0.7, -2.66, -4.17], "Ru42": [1.92, -2.02, -4.18], "Ru66": [-3.69, 3.72, 0.02]}}}, "other_minima_without_the_electronic_search": {"r²SCAN": [{"eV_higher": 0.26}]}, "electrons": {"HSE06": {"bader_charges": {"O201": -1.33, "Ru47": 0.02, "Ru58": 0.01, "Ru46": 0.02, "Ru64": -0.1, "Ru63": 0.2}, "their_changes_from_the_clean_stack": {"O201": 0.03, "Ru47": -0.02, "Ru58": 0.0, "Ru46": 0.0, "Ru64": -0.01, "Ru63": 0.2}, "shift_of_the_oxide's_bands_eV_by_distance_from_that_interface": {"4 Å": -0.12, "7 Å": -0.04, "10 Å": -0.05, "12 Å": -0.06, "15 Å": -0.04}}, "LAK": {"bader_charges": {"O201": -1.36, "Ru47": 0.03, "Ru58": 0.03, "Ru46": 0.03, "Ru64": -0.09, "Ru63": 0.21}, "their_changes_from_the_clean_stack": {"O201": 0.02, "Ru47": -0.02, "Ru58": 0.01, "Ru46": 0.0, "Ru64": 0.0, "Ru63": 0.21}, "spin_on_the_near_atoms_muB": 0.64, "shift_of_the_oxide's_bands_eV_by_distance_from_that_interface": {"4 Å": -0.11, "7 Å": -0.04, "10 Å": -0.05, "12 Å": -0.05, "15 Å": -0.04}}, "r²SCAN": {"bader_charges": {"O201": -1.32, "Ru47": 0.02, "Ru58": 0.02, "Ru46": 0.02, "Ru64": -0.1, "Ru63": 0.21}, "their_changes_from_the_clean_stack": {"O201": 0.03, "Ru47": -0.02, "Ru58": 0.0, "Ru46": 0.0, "Ru64": -0.01, "Ru63": 0.21}, "spin_on_the_near_atoms_muB": 0.0, "shift_of_the_oxide's_bands_eV_by_distance_from_that_interface": {"4 Å": -0.11, "7 Å": -0.04, "10 Å": -0.05, "12 Å": -0.05, "15 Å": -0.04}}, "PBEsol": {"bader_charges": {"O201": -1.26, "Ru47": 0.02, "Ru58": 0.01, "Ru46": 0.02, "Ru64": -0.1, "Ru63": 0.2}, "their_changes_from_the_clean_stack": {"O201": 0.03, "Ru47": -0.02, "Ru58": 0.0, "Ru46": 0.0, "Ru64": -0.01, "Ru63": 0.2}, "spin_on_the_near_atoms_muB": 0.0, "shift_of_the_oxide's_bands_eV_by_distance_from_that_interface": {"4 Å": -0.1, "7 Å": -0.03, "10 Å": -0.04, "12 Å": -0.04, "15 Å": -0.03}}}, "run_times": ["search of the defect's forms with the learned potential PET-MAD (214 atoms): 284 s on 16 vCPUs (AMD EPYC).", "relaxation with r²SCAN, 4 runs (214 to 215 atoms): 51 to 231 s each on 16 vCPUs (AMD EPYC, AMD EPYC 9R45, Intel Xeon 6975P-C).", "single point with r²SCAN, 4 runs (214 to 215 atoms): 211 to 568 s each on 16 vCPUs (AMD EPYC, AMD EPYC 9R45).", "relaxations with a learned potential, and not DFT (214 atoms): 9 s on one shared H100.", "single point with HSE06 (215 atoms): 897 s on one H200.", "single point with HSE06, 2 runs (214 to 215 atoms): 45 to 46 s each on one H100.", "single point with LAK, 2 runs (214 to 215 atoms): 1,353 to 3,452 s each on 16 vCPUs (AMD EPYC).", "single point with PBEsol, 2 runs (214 to 215 atoms): 260 to 579 s each on 16 vCPUs (AMD EPYC, Intel Xeon 6975P-C)."]}